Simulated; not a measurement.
{"property": "how strain changes a hop's barrier", "host": "polar Hf0.5Zr0.5O2 with its cations ordered", "formula": "HfZrO4", "defect": "an interstitial Pt", "symbol": "Pt_i", "method": "Plane-wave PAW DFT, in a supercell of 144 sites with one k-point away from Γ, Gaussian smearing of 0.01 eV and no symmetry, at 0 K and without vibrations, dispersion or spin–orbit coupling. The starts are the lowest form and the highest saddle of the lowest path for long-range travel that a search with elastic bands had found in r²SCAN, without strain and with an older build. r²SCAN relaxed the atoms to 0.005 eV/Å without strain, and to 0.01 at each strain of the series. The saddle, to twice those forces, came from a minimum-mode search that tested its curvature and order once but not its ends, and was mostly followed by relaxations across that mode and our own Newton steps along it. HSE06 and PBEsol each moved the atoms again, without strain. Each method has its own lattice and elastic constants, and its cutoff's middle is 570 eV in r²SCAN, 510 eV in HSE06 and 510 eV in PBEsol. Each relaxed cell was searched for lower electronic states. A strained one starts from the unstrained structure and magnetic order, so another form may come lower under strain. Dipoles come from the stress less the perfect supercell's, averaged over the defect's own symmetry. Charged formation energies have Kumagai and Oba's correction, with r²SCAN's static permittivity and its slope in the strain. Their dipoles take the band edge's own slope, in place of the program's estimated offset. A barrier is a plain difference of energies.", "known_error": "This kind missed its check against measurements. The main methods missed five measured migration volumes, all small, by 93% of their mean size on average. Only one was in a host with a gap, germanium, where r²SCAN has the right sign but over twice the size. No saddle's anisotropy was checked. A migration volume can depend on the supercell's size, mostly in oxides and Ge. In r²SCAN a larger supercell changed 13 of 77 migration volumes by over 10% and 0.5 Å³, with a median of 19% among those. Ten of them were among the 32 in oxides, and two among the five in Ge.", "definitions": "Strain and stress are positive in tension. The conventional cell's a lies along x and its b in the plane of x and y, and tensors are listed as xx, yy, zz, yz, xz and xy. The elastic dipole is minus the formation energy's slope in the strain, with the atoms' chemical potentials fixed. The relaxation volume is that energy's slope in the pressure, where 1 Å³ is 6.24 meV/GPa. It's the crystal's change of volume at a fixed number of sites. An atom's listed neighbours are only its nearest, and may leave out bonds that are over about a tenth longer. A charged defect's values depend on where its electrons go, and have the Fermi level tied to the valence band's top unless they name the conduction band. Where a strain splits either edge, dipoles and slopes take its mean. The barrier is the saddle's energy over the lowest form's, which needn't lie beside it, and leaves out the defect's formation. The migration dipole is the saddle's less the mean over the lowest form's orientations, and a positive migration volume means that pressure raises the barrier. Under biaxial strain the crystal is a film on the named plane with a free face, and under uniaxial stress a bar along the named direction with free sides, both by linear elasticity.", "notes": ["Another saddle on the path lay within 0.15 eV of this one, and could become the highest under strain.", "Another form lay within 0.15 eV of the lowest, and could fall below it under strain.", "This charge needn't be the stable one at a given Fermi level.", "Without strain, one such path runs only along one line, or any equivalent one, and the search found none as low that spreads further."], "host_crystal": {"space_group": "Pc", "a_b_c_Å": {"r²SCAN": [5.265, 5.051, 5.078], "HSE06": [5.256, 5.046, 5.072], "PBEsol": [5.242, 5.034, 5.056]}, "β_in_r²SCAN_degrees": 90.2, "volume_per_atom_Å3": {"r²SCAN": 11.25, "HSE06": 11.21, "PBEsol": 11.12}, "bulk_modulus_GPa": {"r²SCAN": 214, "HSE06": 215, "PBEsol": 215}, "elastic_constants_in_r²SCAN_GPa": {"C11": 374, "C12": 143, "C13": 108, "C15": -1, "C22": 404, "C23": 130, "C25": 3, "C33": 395, "C35": 2, "C44": 92, "C46": -2, "C55": 89, "C66": 130}, "band_gap_eV": {"r²SCAN": 4.47, "HSE06": 5.63, "PBEsol": 3.93}, "gap_under_pressure_meV_per_GPa": {"r²SCAN": 13.0, "HSE06": 10.9, "PBEsol": 14.0}}, "lowest_form": {"charge": 2, "net_spin_μB": 0, "structure_in_r²SCAN": {"point_group_within_0.1_Å": "1", "in_words": "One Pt lies between the sites, with 4 O at 1.97 to 2.03 Å, 1 Zr at 2.57 Å, 1 Hf at 2.68 Å and 2 Zr at 2.77 to 2.79 Å. The host's other largest moves are Zr by 0.37 Å and O by 0.36 Å.", "nearest_atoms_Å": ["Pt 0.00 0.00 0.00", "O -1.12 1.34 0.90", "O 1.32 -0.99 -1.09", "O -0.40 1.23 -1.53", "O -0.04 -1.37 1.50", "Zr -2.56 0.10 -0.20", "Hf 0.96 0.25 2.48", "Zr 0.50 2.72 -0.14", "Zr 0.42 -2.74 -0.32"]}, "Bader_charges_and_volumes_in_r²SCAN": "Pt +0.74 e and 13.3 Å³; the perfect host's Hf +2.73 e and 9.8 Å³; the perfect host's O -1.36 e and 12.0 Å³; the perfect host's Zr +2.70 e and 9.9 Å³", "elastic_dipole_eV": {"r²SCAN": [41.2, 24.4, 20.7, 1.7, 3.4, 4.3], "HSE06": [42.3, 24.5, 21.4, 1.5, 2.8, 4.6], "PBEsol": [37.6, 22.3, 19.2, 1.6, 3.3, 3.8]}, "relaxation_volume_Å3": {"r²SCAN": 21.8, "HSE06": 22.4, "PBEsol": 19.6}, "relaxation_volume_with_the_Fermi_level_at_the_conduction_band_Å3": {"r²SCAN": 26.0, "HSE06": 25.9, "PBEsol": 24.1}}, "saddle": {"charge": 2, "net_spin_μB": 0, "structure_in_r²SCAN": {"point_group_within_0.1_Å": "1", "in_words": "One Pt lies between the sites, with 3 O at 1.93 to 2.02 Å, 1 O at 2.30 Å, 1 Zr at 2.50 Å and 1 Hf at 2.54 Å. One O lies between the sites, with 1 Pt at 1.93 Å, 1 Zr at 2.10 Å and 2 Hf at 2.22 to 2.28 Å. A site of O, which in the perfect crystal has 4 neighbours at a mean 2.19 Å, is empty, with 1 Hf at 2.22 Å, 1 Hf at 2.44 Å, 1 Zr at 2.54 Å and 1 Zr at 2.89 Å from its middle. The host's other largest moves are Zr by 0.63 Å, O by 0.54 Å, Zr by 0.40 Å and O by 0.37 Å.", "nearest_atoms_Å": ["O 0.41 0.79 -0.35", "Pt -0.13 -0.89 0.43", "O 1.52 -2.01 0.27", "O -1.07 -2.66 0.70", "Zr 0.86 1.78 1.45", "Hf -1.45 1.54 -1.31", "Hf 1.32 -0.85 -1.65", "O -0.66 0.19 2.39", "O -2.59 0.32 -0.01", "O 2.69 0.13 -0.29", "Zr -2.35 -1.08 1.56"]}, "Bader_charges_and_volumes_in_r²SCAN": "Pt +0.66 e and 15.4 Å³; O -1.13 e and 9.6 Å³", "elastic_dipole_eV": {"r²SCAN": [40.7, 30.7, 32.3, -2.8, -16.0, 0.1], "HSE06": [42.5, 30.4, 33.1, -2.7, -16.6, 0.3], "PBEsol": [37.7, 28.6, 31.1, -3.0, -15.7, 0.1]}, "relaxation_volume_Å3": {"r²SCAN": 26.2, "HSE06": 27.0, "PBEsol": 24.4}, "relaxation_volume_with_the_Fermi_level_at_the_conduction_band_Å3": {"r²SCAN": 30.4, "HSE06": 30.5, "PBEsol": 28.9}}, "hop": {"largest_moves_between_its_ends": "Pt by (-0.7, 0.1, -1.4) Å, O by (0.7, -0.5, 0.0) Å and O by (0.4, 0.6, -0.4) Å", "barrier_eV": {"r²SCAN": 2.21, "HSE06": 2.31, "PBEsol": 2.16}, "migration_dipole_eV": {"r²SCAN": [-0.5, 6.4, 11.6, -2.8, -19.4, 0.1], "HSE06": [0.3, 6.0, 11.7, -2.7, -19.4, 0.3], "PBEsol": [0.2, 6.4, 11.9, -3.0, -19.0, 0.1]}, "migration_volume_Å3": {"r²SCAN": 4.5, "HSE06": 4.6, "PBEsol": 4.9}, "slopes_of_the_barrier": {"meV_per_%_of_biaxial_strain": {"(0 0 1)": {"r²SCAN": 12, "HSE06": 3, "PBEsol": 14}}, "meV_per_%_of_strain_under_uniaxial_stress": {"[1 0 0]": {"r²SCAN": 50, "HSE06": 35, "PBEsol": 47}}}, "classical_rates_with_an_assumed_prefactor_of_1e13_per_s": {"at_400_°C": {"log10_of_hops_per_s": {"r²SCAN": -3.5, "HSE06": -4.3, "PBEsol": -3.1}, "factor_at_1_GPa_of_pressure": {"r²SCAN": 0.62, "HSE06": 0.61, "PBEsol": 0.59}, "range_of_the_methods_in_decades": 1.1}}}, "agreement_of_the_methods": "Each of the defect's volumes and slopes has 3 methods. Of the 7 that aren't close to zero, they agree on every sign, and their range is a median 10% of the largest size.", "series_in_r²SCAN": {"hydrostatic_pressure": {"volume_change_%": [-1.5, 0.0, 1.5], "pressure_GPa": [3.35, 0.0, -3.07], "lowest_form": {"mean_distance_from_Pt_to_its_4_nearest_O_Å": [1.988, 1.994, 1.999]}, "saddle": {"mean_distance_from_Pt_to_its_3_nearest_O_Å": [1.983, 1.986, 1.989]}, "barrier_eV": [2.308, 2.208, 2.127]}, "biaxial_strain_on_(0 0 1)": {"strain_%": [-2.0, -1.0, 0.0, 1.0, 2.0], "stress_GPa": [-10.07, -4.84, 0.0, 4.34, 8.03], "volume_change_per_unit_strain": 1.4, "lowest_form": {"mean_distance_from_Pt_to_its_4_nearest_O_Å": [1.985, 1.988, 1.994, 1.999, 2.005]}, "saddle": {"mean_distance_from_Pt_to_its_3_nearest_O_Å": [1.976, 1.981, 1.986, 1.992, 1.999]}, "barrier_eV": [2.26, 2.215, 2.208, 2.227, 2.249]}, "uniaxial_stress_along_[1 0 0]": {"strain_%": [-1.0, 0.0, 1.0], "stress_GPa": [-3.23, 0.0, 3.01], "volume_change_per_unit_strain": 0.53, "lowest_form": {"mean_distance_from_Pt_to_its_4_nearest_O_Å": [1.992, 1.994, 1.995]}, "saddle": {"mean_distance_from_Pt_to_its_3_nearest_O_Å": [1.984, 1.986, 1.988]}, "barrier_eV": [2.164, 2.208, 2.26]}}, "run_times": ["r²SCAN relaxation and search for lower states of the perfect supercell, in the DFT code (144 atoms): 185 s on 8 vCPUs (AMD EPYC).", "r²SCAN relaxation and search for lower states, in the DFT code (145 atoms): 420 s on 8 vCPUs (Intel Xeon).", "r²SCAN relaxations and searches for lower states under strain of the perfect supercell, in the DFT code, 3 runs (144 atoms): 378 to 863 s each on 8 vCPUs (AMD EPYC).", "r²SCAN relaxations and searches for lower states under strain, in the DFT code (145 atoms): 1,870 s on 8 vCPUs (AMD EPYC).", "r²SCAN saddle search and search for lower states, in the DFT code (145 atoms): 1,163 s on 8 vCPUs (AMD EPYC).", "r²SCAN saddle searches and searches for lower states under strain, in the DFT code (145 atoms): 3,812 s on 8 vCPUs (AMD EPYC).", "HSE06 relaxation and search for lower states of the perfect supercell, in the DFT code (144 atoms): 38 s on one H100.", "HSE06 relaxation and search for lower states, in the DFT code (145 atoms): 2,788 s on 16 vCPUs (Intel Xeon).", "HSE06 saddle search and search for lower states, in the DFT code (145 atoms): 2,038 s on 16 vCPUs (AMD EPYC).", "PBEsol relaxation and search for lower states of the perfect supercell, in the DFT code (144 atoms): 92 s on 8 vCPUs (AMD EPYC).", "PBEsol relaxation and search for lower states, in the DFT code (145 atoms): 183 s on 8 vCPUs (AMD EPYC).", "PBEsol saddle search and search for lower states, in the DFT code (145 atoms): 531 s on 8 vCPUs (Intel Xeon)."]}